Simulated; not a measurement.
{"formula": "BaSr2Zn4", "space_group": "Immm", "property": "optical response and colour of a metal", "method": {"name": "r²SCAN", "program": "dft", "known_error": "In our tests on 21 metals, its reflectance near 633 nm missed the measured one by 4 percentage points in the median, but by 19 to 28 in copper, TiN and AuAl₂, and in an earlier test by 38 in VN."}, "notes": ["The spectrum is that of independent particles, without local fields or spin–orbit coupling. The free electrons' damping isn't calculated, but taken as 0.1 eV. The transitions between bands are smeared by 0.1 eV, and their lifetimes, which would smooth peaks and dips, are left out.", "A reflectance is a flat surface's at normal incidence, and the colour is that of its mirror reflection in daylight. They and ε are means over polarisations. The film is free-standing and has that mean ε, and the sunlight is AM1.5G. The sphere is far smaller than the wavelength, and a value for a range is a mean over photon energy.", "The lowest plasmon is taken as the first energy at which ε₁ rises through zero with an ε₂ under 2, or under 5 if that zero is sharp. The strongest peak of energy loss can lie far higher. Over 8 eV ε₁ often grazes zero, so the plasmon can be many eV wide, and another zero could have counted. Its energy hasn't been tested against measurement."], "values": {"unscreened_plasma_energy_of_free_electrons_eV": 3.6, "least_unscreened_plasma_energy_over_polarisations_eV": 3.26, "polarisation_of_plasmon_and_onset": "along b", "lowest_plasmon_eV": 9.69, "interband_onset_eV": null, "reflectance_percent": {"450 nm": 60, "550 nm": 67, "633 nm": 72, "650 nm": 72}, "permittivity_at_633_nm": {"ε1": -11, "ε2": 8.3}, "interband_ε2": {"0.5 eV": 68, "0.75 eV": 60, "1 eV": 35, "1.25 eV": 22, "1.5 eV": 17, "2 eV": 7.6, "3 eV": 3.3, "5 eV": 3.1}, "plasmonic_quality_−ε1/ε2_at_633_nm": 1.4, "colour_CIELAB": {"L*": 86, "a*": 1, "b*": 7, "C*": 7}, "sunlight_absorbed_by_an_opaque_piece_percent": 31, "daylight_through_a_10_nm_film_percent": 47, "width_of_hyperbolic_range_eV": 0.0, "absorption_of_a_small_sphere_in_water_um2_per_um3": {"400 to 700 nm": 43, "700 to 1350 nm": 5.4}, "mean_interband_ε2_from_800_to_2500_nm": 39}, "structure": {"cell": {"a": 4.557, "b": 4.603, "c": 20.099}, "sites": [["Ba", "2a", 0, 0, 0], ["Sr", "4j", 0.5, 0, 0.3152], ["Zn", "4i", 0, 0, 0.4329], ["Zn", "4j", 0.5, 0, 0.133]], "relaxed_in": "r²SCAN", "starting_structure": "a calculated one from the Alexandria database"}, "ground_state": {"method": "r²SCAN", "program": "dft", "energy_above_hull_meV_per_atom": 24, "magnetic_order": "none"}, "notes_on_the_results": {"notes": ["The free electrons' plasma energy is 3.60 eV (3.7 along a, 3.9 along b and 3.3 along c). The plasmon is given for light polarised along b, where the crystal conducts best. With the transitions between bands, the lowest plasmon lies at 9.69 eV, where that polarisation's ε₁ rises through zero and ε₂, with the free electrons' part, is 0.45.", "Up to 8 eV, the mean ε₂ of the transitions between bands has a local peak of 4.6 at 3.6 eV. For light polarised along b, the ε₂ of the transitions between bands is already over 1 at 0.3 eV, the lowest energy that is looked at, so no onset is given. A clear window, in which it stays under 1 just above the plasmon, is looked for only where the plasmon lies under 5 eV.", "At 633 nm, by axis, ε is −6.5 + 7.7i along a, −14 + 6.3i along b and −13 + 11i along c. Depending on the polarisation, it reflects 61% along a, 82% along b and 73% along c, a contrast of 21 points.", "Between 0.5 and 5 eV, a small sphere of it in water absorbs with its most prominent peak at 3.22 eV, where its cross-section for each volume is 90 μm² per μm³ and ε is −3.4 + 2.3i for the polarisation that absorbs most. The sphere's plasmon needs ε₁ near −3.5 and a small ε₂.", "From 3.43 eV to 5.38 eV, ε₁ is negative for one polarisation and positive for another, and that is the widest of several such stretches. But to count as hyperbolic it has to be larger in size than ε₂ in both, and no such range is 0.05 eV wide. Within that stretch it comes nearest at 5.00 eV, where ε is 0.74 + 3.9i along a, −1.2 + 3.4i along b and −1.3 + 2.2i along c."]}, "run_times": {"this_property": ["r²SCAN single point with independent-particle optics (7 atoms, 320 k-points, 73 empty bands, k·p interpolation between the k-points): 21 min on 4 vCPUs (AMD EPYC)."]}}